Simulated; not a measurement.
{"formula": "LiAcNI", "space_group": "R3m", "property": "Bader charges", "method": {"name": "r²SCAN+rVV10, with Bader's analysis of the density", "program": "our DFT code", "known_error": "In our tests on over 100 crystals, our DFT code's and VASP's mean charges of an element differed by 0.01 e in the median, and by about 0.3 e at most, in perchlorates, where our DFT code's match a calculation with all the electrons."}, "notes": ["A Bader charge is not an oxidation state: in a salt it's usually smaller, and in an alloy it also counts how the atoms share the space.", "Our own script averages the atoms' charges, and gives any maximum of the density on a bond between two like atoms of a non-metal or metalloid to those atoms.", "The values leave out spin–orbit coupling.", "The remaining notes are on the crystal's structure and ground state.", "The gap in r²SCAN+rVV10 is typically 20 to 30% too narrow, by our tests.", "With spin–orbit coupling a gap in r²SCAN+rVV10 is usually too narrow, so it needn't be nearer the real one than the gap without."], "structure": {"cell": {"a": 4.092, "c": 20.83}, "sites": [["Li", "3a", 0, 0, 0], ["Ac", "3a", 0, 0, 0.4575], ["N", "3a", 0, 0, 0.0904], ["I", "3a", 0, 0, 0.2635]], "relaxed_in": "r²SCAN+rVV10", "starting_structure": "a calculated one from the Alexandria database"}, "values": {"mean_charges_e": {"Li": 0.87, "Ac": 1.94, "N": -1.96, "I": -0.86}, "mean_basin_volumes_Å3": {"Li": 3.6, "Ac": 27.8, "N": 22.8, "I": 46.5}}, "ground_state": {"method": "r²SCAN+rVV10", "program": "our DFT code", "energy_above_hull_meV_per_atom": 26, "magnetic_order": "none"}, "run_times": {"this_property": ["Our DFT code, r²SCAN+rVV10 single point with Bader charges (4 atoms, 400 k-points): 38 s on 4 vCPUs (Intel Xeon)."]}}